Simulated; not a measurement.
{"molecule": "RuH(PF3)4", "what": "How hydridotetrakis(trifluorophosphine)ruthenium ionises, takes up an electron and breaks into ions, in the gas", "formula": "HF12P4Ru", "ligands": {"PF3": "trifluorophosphine"}, "about": "Each species is calculated as one molecule in vacuum, in its lowest form found. Molecules are chosen to fill series, and some have never been made.", "series": ["The ions of MH(PF3)4, in the gas", "The ions of RuHₙ(PF3)4, in the gas", "The ions of RuH(PF3)ₙ, in the gas", "Ions by the loss of H from MH(PF3)4, in the gas", "Ions by the loss of H from RuH(PF3)ₙ, in the gas", "Ions by the loss of PF3 from MH(PF3)4, in the gas", "Ions by the loss of PF3 from RuHₙ(PF3)4, in the gas", "Ions by the loss of PF3 from RuH(PF3)ₙ, in the gas"], "method": {"program": "PySCF 2.15.1, with density fitting. Our own code converges most of its orbitals, by direct minimisation, moves the atoms, and does some of its sums in a faster order.", "structures": "Relaxed in ωB97X-D3(BJ) and def2-TZVP (def2-SVP on C and H past 12 atoms), with core potentials beyond Kr, and with diffuse s and p functions for an anion. Differences of its forces gave the harmonic vibrations. Hirshfeld's charges and spins rest on spherical, spin-restricted Hartree–Fock atoms in their ground configurations, with fractional fillings.", "search": "A neutral's shapes, conformers and spins were searched with the learned potential OrbMol-v2, and then with DFT. Each ion was relaxed in its likely spins, first in def2-SVP, from the neutral's structure, from forms that the potential proposed and, with up to 8 atoms, from stretched and bent ones. It's the lowest form that any start reached, even if its bonds changed. Other isomers weren't searched for, and may lie lower.", "energies": "Differences of single points on those structures, with all electrons and scalar relativity (X2C), in x2c-TZVPPall with diffuse s, p and d functions (on H, x2c-TZVPall with a diffuse s). Each electronic state is the lowest found in ωB97X-D3(BJ), and the other methods start from it. Open shells are unrestricted, and so is a singlet where that was found to lower it. The main method is ωB97M-V, whose VV10 term is added after convergence, and B2GP-PLYP is a double hybrid. Each species has the spin that is lowest in ωB97M-V, unless all three other functionals put another lower. PBE0, and r²SCAN more so, tend to spread a hole or an extra electron too widely, which makes such ions too stable. An anion counts only if it holds its electron, in ωB97M-V and at its own structure, since the energy of one that doesn't depends on the basis.", "shared_terms": "Every method's value includes the same spin–orbit shift, from two-component X2C with Boettger's screening, in a split-valence basis, with 30% exact and 70% non-collinear Slater exchange, whose spin part is scaled where a transition metal's spin would otherwise change. In tests that scaling itself lowered a state by up to 0.14 eV (2% of an ionisation energy), and which states had it isn't recorded. The shift can also miss much of a degenerate level's lowering, which matters most in small radicals of heavy metals. Adiabatic values and thresholds are for 0 K, with the same unscaled zero-point energies. Vertical ones have none. An affinity is positive where the anion lies below the neutral.", "neutrals_whose_search_was_refined_in_PBE0-D3(BJ)_in_dft": ["RuH(PF3)4", "Ru(PF3)4", "PF3"]}, "checks_against_measurements": ["On 24 measured vertical ionisation energies of transition metals' compounds (d⁰ and d¹⁰ halides and oxides, metallocenes and two carbonyls), ωB97M-V is off by a mean of 0.22 eV (2.3%), which passes the limit of 5% that was set beforehand, as do its trends. It had no case like this one, so this counts as unchecked.", "On 23 measured adiabatic ionisation energies of transition metals' compounds (small oxides, carbonyls, Cp compounds and three monofluorides), ωB97M-V is off by a mean of 0.22 eV (2.9%), which passes the limit of 5% that was set beforehand, as do its trends. It had no case like this one, so this counts as unchecked.", "On 36 measured adiabatic electron affinities of transition metals' compounds (mostly oxides and carbonyls, with only two halides), ωB97M-V is off by a mean of 0.20 eV (9.8%), which passes the limit of 12% that was set beforehand, as do its trends. It had no case like this one, so this counts as unchecked.", "On 14 measured vertical detachment energies (two thirds of them of metal halides' closed-shell anions), ωB97M-V is off by a mean of 0.13 eV (2.7%), but that is too few to judge. It gave no value for 1 more. Its mean signed error is -2.0%, and its largest is 0.22 eV. Its differences between related molecules are 17% off, and 5 of the 5 that are clearly not zero have the right sign. The other methods' mean errors are PBE0-D3(BJ) 11.1% on 14, r²SCAN-D4 15.0% on 14, B2GP-PLYP-D3(BJ) 5.4% on 14, CCSD(T) 1.2% on 14.", "On 16 measured thresholds of dissociative ionisation (of halomethanes, three hydrides and three carbonyls), ωB97M-V is off by a mean of 0.25 eV (2.1%), which passes the limit of 3% that was set beforehand, as do its trends. It had no case like this one, so this counts as unchecked.", "Vertical affinities and the other thresholds have no check of their own."], "check_of_the_search": "120 of these molecules, of up to 25 atoms, were drawn at random and calculated again from other starts, with twice the search. Of 63 main-group ones, 59 kept their ionisation energies and adiabatic affinity within 0.05 eV (about 0.5% of an ionisation energy), and in 1 a value changed by over 0.2 eV or only one search found the ion. Of 57 with a transition metal, 54 kept their ionisation energies and adiabatic affinity within 0.05 eV (about 0.5% of an ionisation energy), and in none a value changed by over 0.2 eV or only one search found the ion.", "check_in_a_second_code": "Psi4 1.11 repeated ωB97M-V's single points for 56 small molecules drawn at random, from its own first guess and with no search for the electronic state. Of 99 adiabatic ionisation energies and affinities, 88 agree within 0.02 eV (about 0.2% of an ionisation energy, or 1% of an affinity), and 9 differ by over 0.1 eV. In 8 of those Psi4's total energies are the higher, as they would be if it stopped in a higher state. The median difference is 0.3 meV. ", "ionisation": {"vertical_ionisation_energy": {"eV": {"ωB97M-V": 8.12, "PBE0-D3(BJ)": 8.12, "r²SCAN-D4": 8.02, "B2GP-PLYP-D3(BJ)": 8.25}, "agreement": "They agree on its sign, and span 0.23 eV (3% of ωB97M-V's).", "of_which_eV": {"spin–orbit": 0.0}}, "adiabatic_ionisation_energy": {"eV": {"ωB97M-V": 7.23, "PBE0-D3(BJ)": 7.3, "r²SCAN-D4": 7.3, "B2GP-PLYP-D3(BJ)": 7.36}, "agreement": "They agree on its sign, and span 0.13 eV (2% of ωB97M-V's).", "of_which_eV": {"zero-point": 0.07, "spin–orbit": 0.0}}, "the_ion's_relaxation_from_the_neutral's_structure_in_ωB97M-V_eV": -0.96, "the_orbital_that_is_emptied_in_ωB97M-V": {"percent_on": {"Ru 4d": 39, "P 3p": 24, "P 3s": 14, "F 2p": 9, "beyond the free atoms' filled and partly filled shells": 9}, "rms_radius_Å": 1.8, "without_that_electron_it_is_a": "singlet"}}, "attachment": {"vertical_electron_affinity": {"eV": {"ωB97M-V": 2.41, "PBE0-D3(BJ)": 2.36, "r²SCAN-D4": 2.29, "B2GP-PLYP-D3(BJ)": 2.71}, "agreement": "They agree on its sign, and span 0.42 eV (17% of ωB97M-V's).", "of_which_eV": {"spin–orbit": 0.0}}, "adiabatic_electron_affinity": {"eV": {"ωB97M-V": 3.43, "PBE0-D3(BJ)": 3.37, "r²SCAN-D4": 3.35, "B2GP-PLYP-D3(BJ)": 3.65}, "agreement": "They agree on its sign, and span 0.30 eV (9% of ωB97M-V's).", "of_which_eV": {"zero-point": 0.05, "spin–orbit": 0.0}}, "anion's_vertical_detachment_energy": {"eV": {"ωB97M-V": 4.62, "PBE0-D3(BJ)": 4.57, "r²SCAN-D4": 4.46, "B2GP-PLYP-D3(BJ)": 4.93}, "agreement": "They agree on its sign, and span 0.47 eV (10% of ωB97M-V's).", "of_which_eV": {"spin–orbit": -0.03}}, "the_ion's_relaxation_from_the_neutral's_structure_in_ωB97M-V_eV": -0.97, "the_extra_electron's_orbital_in_the_relaxed_anion_in_ωB97M-V": {"percent_on": {"Ru 4d": 47, "P 3p": 24, "P 3s": 12, "F 2p": 10, "beyond the free atoms' filled and partly filled shells": 6}, "rms_radius_Å": 1.8, "without_that_electron_it_is_a": "doublet"}}, "breaking": {"a_threshold_is": "The least energy that an electron has to bring, for two parts at rest in their lowest forms. An ion can appear later than that, since no barrier or rate of breaking is calculated, and attachment happens only at the molecule's resonances, which aren't calculated either. A negative threshold means that the step gives out energy. To break a bond into neutrals or an ion pair, an electron usually has to excite the molecule first, which can take several eV more than the energy given. Only the breaks that are listed were calculated, and another, such as one within a ligand or the loss of H2 or HX, may need less.", "breaks": [{"parts": [{"species": "Ru(PF3)4", "name": "tetrakis(trifluorophosphine)ruthenium", "spins": {"Ru(PF3)4": "singlet", "Ru(PF3)4⁺": "doublet", "Ru(PF3)4⁻": "doublet"}, "in_ωB97M-V_eV": {"adiabatic ionisation energy": 7.39, "adiabatic electron affinity": 2.9}}, {"species": "H", "name": "hydrogen atom", "spins": {"H": "doublet", "H⁺": "singlet", "H⁻": "singlet"}, "in_ωB97M-V_eV": {"adiabatic ionisation energy": 13.45, "adiabatic electron affinity": 0.76}}], "thresholds": [{"bond dissociation energy at 0 K": "RuH(PF3)4 → Ru(PF3)4 + H", "eV": {"ωB97M-V": 2.79, "PBE0-D3(BJ)": 2.73, "r²SCAN-D4": 2.78, "B2GP-PLYP-D3(BJ)": 2.59}, "agreement": "They agree on its sign, and span 0.20 eV (7% of ωB97M-V's).", "of_which_eV": {"zero-point": -0.2, "spin–orbit": 0.0}}, {"dissociative ionisation": "e⁻ + RuH(PF3)4 → Ru(PF3)4⁺ + H + 2 e⁻", "eV": {"ωB97M-V": 10.18, "PBE0-D3(BJ)": 10.16, "r²SCAN-D4": 10.28, "B2GP-PLYP-D3(BJ)": 10.4}, "agreement": "They agree on its sign, and span 0.24 eV (2% of ωB97M-V's).", "of_which_eV": {"zero-point": -0.17, "spin–orbit": 0.0}, "dissociation_energy_of_RuH(PF3)4⁺_into_these_in_ωB97M-V_eV": 2.95}, {"dissociative ionisation": "e⁻ + RuH(PF3)4 → Ru(PF3)4 + H⁺ + 2 e⁻", "eV": {"ωB97M-V": 16.24, "PBE0-D3(BJ)": 16.37, "r²SCAN-D4": 16.39, "B2GP-PLYP-D3(BJ)": 16.16}, "agreement": "They agree on its sign, and span 0.23 eV (1% of ωB97M-V's).", "of_which_eV": {"zero-point": -0.2, "spin–orbit": 0.0}, "dissociation_energy_of_RuH(PF3)4⁺_into_these_in_ωB97M-V_eV": 9.01}, {"dissociative attachment": "e⁻ + RuH(PF3)4 → Ru(PF3)4⁻ + H", "eV": {"ωB97M-V": -0.11, "PBE0-D3(BJ)": -0.19, "r²SCAN-D4": -0.17, "B2GP-PLYP-D3(BJ)": -0.41}, "agreement": "They agree on its sign, and span 0.30 eV (273% of ωB97M-V's).", "of_which_eV": {"zero-point": -0.26, "spin–orbit": 0.0}, "dissociation_energy_of_RuH(PF3)4⁻_into_these_in_ωB97M-V_eV": 3.33}, {"dissociative attachment": "e⁻ + RuH(PF3)4 → Ru(PF3)4 + H⁻", "eV": {"ωB97M-V": 2.03, "PBE0-D3(BJ)": 2.15, "r²SCAN-D4": 2.11, "B2GP-PLYP-D3(BJ)": 2.08}, "agreement": "They agree on its sign, and span 0.12 eV (6% of ωB97M-V's).", "of_which_eV": {"zero-point": -0.2, "spin–orbit": 0.0}, "dissociation_energy_of_RuH(PF3)4⁻_into_these_in_ωB97M-V_eV": 5.46}, {"ion pair": "e⁻ + RuH(PF3)4 → Ru(PF3)4⁺ + H⁻ + e⁻", "eV": {"ωB97M-V": 9.42, "PBE0-D3(BJ)": 9.58, "r²SCAN-D4": 9.6, "B2GP-PLYP-D3(BJ)": 9.89}, "agreement": "They agree on its sign, and span 0.47 eV (5% of ωB97M-V's).", "of_which_eV": {"zero-point": -0.17, "spin–orbit": 0.0}}]}, {"parts": [{"species": "RuH(PF3)3", "name": "hydridotris(trifluorophosphine)ruthenium", "spins": {"RuH(PF3)3": "doublet", "RuH(PF3)3⁺": "singlet", "RuH(PF3)3⁻": "singlet"}, "in_ωB97M-V_eV": {"adiabatic ionisation energy": 7.21, "adiabatic electron affinity": 2.86}}, {"species": "PF3", "name": "phosphorus trifluoride", "spins": {"PF3": "singlet", "PF3⁺": "doublet", "PF3⁻": "doublet"}, "in_ωB97M-V_eV": {"adiabatic ionisation energy": 11.4, "adiabatic electron affinity": -0.36}}], "thresholds": [{"bond dissociation energy at 0 K": "RuH(PF3)4 → RuH(PF3)3 + PF3", "eV": {"ωB97M-V": 1.74, "PBE0-D3(BJ)": 1.9, "r²SCAN-D4": 1.9, "B2GP-PLYP-D3(BJ)": 2.02}, "agreement": "They agree on its sign, and span 0.28 eV (16% of ωB97M-V's).", "of_which_eV": {"zero-point": -0.07, "spin–orbit": 0.0}}, {"dissociative ionisation": "e⁻ + RuH(PF3)4 → RuH(PF3)3⁺ + PF3 + 2 e⁻", "eV": {"ωB97M-V": 8.95, "PBE0-D3(BJ)": 9.13, "r²SCAN-D4": 9.14, "B2GP-PLYP-D3(BJ)": 9.29}, "agreement": "They agree on its sign, and span 0.34 eV (4% of ωB97M-V's).", "of_which_eV": {"zero-point": 0.0, "spin–orbit": 0.0}, "dissociation_energy_of_RuH(PF3)4⁺_into_these_in_ωB97M-V_eV": 1.72}, {"dissociative ionisation": "e⁻ + RuH(PF3)4 → RuH(PF3)3 + PF3⁺ + 2 e⁻", "eV": {"ωB97M-V": 13.14, "PBE0-D3(BJ)": 13.08, "r²SCAN-D4": 12.92, "B2GP-PLYP-D3(BJ)": 13.27}, "agreement": "They agree on its sign, and span 0.35 eV (3% of ωB97M-V's).", "of_which_eV": {"zero-point": -0.04, "spin–orbit": 0.0}, "dissociation_energy_of_RuH(PF3)4⁺_into_these_in_ωB97M-V_eV": 5.91}, {"dissociative attachment": "e⁻ + RuH(PF3)4 → RuH(PF3)3⁻ + PF3", "eV": {"ωB97M-V": -1.13, "PBE0-D3(BJ)": -0.95, "r²SCAN-D4": -0.97, "B2GP-PLYP-D3(BJ)": -1.18}, "agreement": "They agree on its sign, and span 0.23 eV (20% of ωB97M-V's).", "of_which_eV": {"zero-point": -0.12, "spin–orbit": 0.0}, "dissociation_energy_of_RuH(PF3)4⁻_into_these_in_ωB97M-V_eV": 2.31}, {"dissociative attachment": "e⁻ + RuH(PF3)4 → RuH(PF3)3 + PF3⁻", "eV": {"ωB97M-V": 2.1, "PBE0-D3(BJ)": 2.1, "r²SCAN-D4": 2.07, "B2GP-PLYP-D3(BJ)": 2.36}, "agreement": "They agree on its sign, and span 0.29 eV (14% of ωB97M-V's).", "of_which_eV": {"zero-point": -0.15, "spin–orbit": 0.0}, "dissociation_energy_of_RuH(PF3)4⁻_into_these_in_ωB97M-V_eV": 5.54}, {"ion pair": "e⁻ + RuH(PF3)4 → RuH(PF3)3⁺ + PF3⁻ + e⁻", "eV": {"ωB97M-V": 9.31, "PBE0-D3(BJ)": 9.34, "r²SCAN-D4": 9.31, "B2GP-PLYP-D3(BJ)": 9.63}, "agreement": "They agree on its sign, and span 0.32 eV (3% of ωB97M-V's).", "of_which_eV": {"zero-point": -0.09, "spin–orbit": 0.0}}]}], "notes": ["In ωB97M-V the lowest dissociative ionisation here is e⁻ + RuH(PF3)4 → RuH(PF3)3⁺ + PF3 + 2 e⁻, at 8.95 eV. It's the lowest in the other methods too.", "In ωB97M-V the lowest dissociative attachment here is e⁻ + RuH(PF3)4 → RuH(PF3)3⁻ + PF3, at -1.13 eV. It's the lowest in the other methods too."]}, "structures": [{"species": "RuH(PF3)4", "spin": "doublet", "⟨S²⟩_in_ωB97M-V": 0.75, "in_ωB97X-D3(BJ)": {"parts": [{"part": "Ru", "count": 1, "Hirshfeld_charge_e": -0.03, "Hirshfeld_spin": 0.6}, {"part": "H", "count": 1, "distances_Å": {"Ru–H": 1.64}, "Hirshfeld_charge_e": -0.08, "Hirshfeld_spin": 0.01}, {"part": "PF3", "count": 2, "distances_Å": {"Ru–P": 2.215}, "Hirshfeld_charge_e": 0.04, "Hirshfeld_spin": 0.12}, {"part": "PF3", "count": 1, "distances_Å": {"Ru–P": 2.222}, "Hirshfeld_charge_e": 0.01, "Hirshfeld_spin": 0.07}, {"part": "PF3", "count": 1, "distances_Å": {"Ru–P": 2.171}, "Hirshfeld_charge_e": 0.01, "Hirshfeld_spin": 0.09}], "angles_degrees": {"H–Ru–P": [79, 92, 172], "P–Ru–P": [96, 97, 100, 154]}, "zero_point_energy_eV": 1.399, "atoms_Å": "Ru 0.000 0.000 0.000; H -0.309 0.517 -1.525; F 2.562 -0.191 -1.966; P 2.041 0.524 -0.683; F 2.331 1.995 -1.106; F 3.293 0.296 0.221; F -3.025 -0.519 -1.013; P -2.201 0.230 0.077; F -3.030 -0.214 1.323; F -2.812 1.651 -0.109; F 1.731 -1.161 2.529; P 0.421 -0.405 2.144; F 0.557 0.791 3.141; F -0.584 -1.267 2.971; F -0.993 -3.080 0.028; P 0.021 -2.080 -0.621; F 1.318 -2.930 -0.417; F -0.244 -2.444 -2.114"}}, {"species": "RuH(PF3)4⁺", "spin": "singlet", "spins_relaxed": ["singlet", "triplet"], "starts_relaxed": {"by the learned potential": 27, "by DFT": 4}, "in_ωB97X-D3(BJ)": {"parts": [{"part": "Ru", "count": 1, "Hirshfeld_charge_e": 0.11}, {"part": "H", "count": 1, "distances_Å": {"Ru–H": 1.542}, "Hirshfeld_charge_e": -0.02}, {"part": "PF3", "count": 2, "distances_Å": {"Ru–P": 2.262}, "Hirshfeld_charge_e": 0.22}, {"part": "PF3", "count": 2, "distances_Å": {"Ru–P": 2.275}, "Hirshfeld_charge_e": 0.23}], "angles_degrees": {"H–Ru–P": [83, 87], "P–Ru–P": [89, 90, 166, 175]}, "zero_point_energy_eV": 1.474, "atoms_Å": "Ru 0.000 0.000 0.000; H 0.872 0.613 -1.114; F 2.780 -1.621 -0.371; P 1.255 -1.838 -0.405; F 1.099 -2.481 -1.798; F 1.105 -3.068 0.509; F -0.063 3.225 0.468; P -0.953 2.052 0.010; F -2.218 2.291 0.855; F -1.407 2.574 -1.367; F -0.947 -0.468 -3.077; P -1.442 -0.651 -1.635; F -1.867 -2.133 -1.641; F -2.822 0.035 -1.701; F 1.076 1.591 2.660; P 1.568 0.728 1.481; F 2.388 -0.336 2.239; F 2.683 1.610 0.900"}}, {"species": "RuH(PF3)4⁻", "spin": "singlet", "spins_relaxed": ["singlet", "triplet"], "starts_relaxed": {"by the learned potential": 22, "by DFT": 3}, "in_ωB97X-D3(BJ)": {"parts": [{"part": "Ru", "count": 1, "Hirshfeld_charge_e": -0.13}, {"part": "H", "count": 1, "distances_Å": {"Ru–H": 1.645}, "Hirshfeld_charge_e": -0.08}, {"part": "PF3", "count": 3, "distances_Å": {"Ru–P": 2.158}, "Hirshfeld_charge_e": -0.21}, {"part": "PF3", "count": 1, "distances_Å": {"Ru–P": 2.175}, "Hirshfeld_charge_e": -0.15}], "angles_degrees": {"H–Ru–P": [82, 180], "P–Ru–P": [98, 118]}, "zero_point_energy_eV": 1.346, "atoms_Å": "Ru 0.000 0.000 0.000; H 0.014 0.532 -1.556; F 3.094 0.637 -0.890; P 1.881 1.055 0.051; F 1.975 2.597 -0.326; F 2.758 1.171 1.374; F -3.022 0.852 -0.944; P -1.818 1.163 0.046; F -2.722 1.284 1.349; F -1.814 2.721 -0.273; F -1.200 -1.598 2.606; P -0.018 -0.701 2.059; F 1.145 -1.613 2.621; F -0.020 0.316 3.270; F 0.012 -3.293 -0.187; P -0.050 -1.919 -0.987; F 1.051 -2.319 -2.062; F -1.269 -2.349 -1.915"}}], "run_times": ["ωB97X-D3(BJ) relaxations of a neutral species, with its vibrations, and its single points in four functionals and with spin–orbit coupling, and its ions at that structure, its Hartree–Fock orbitals and its dipole in small fields, in PySCF, 3 runs (14 to 18 atoms): 3,802 to 5,528 s each on 16 vCPUs (AMD EPYC).", "search over the ions' shapes, conformers and spins, with the learned potential OrbMol-v2, 4 runs (4 to 18 atoms): 19 to 79 s each on 4 vCPUs (AMD EPYC, Intel Xeon).", "ωB97X-D3(BJ) relaxations of a cation, with its vibrations, and its single points in four functionals and with spin–orbit coupling, in PySCF, 3 runs (14 to 18 atoms): 1,689 to 5,921 s each on 16 vCPUs (AMD EPYC).", "ωB97X-D3(BJ) relaxations of an anion, with its vibrations, and its single points in four functionals and with spin–orbit coupling, in PySCF, 3 runs (14 to 18 atoms): 3,066 to 8,619 s each on 16 vCPUs (AMD EPYC, Intel Xeon).", "ωB97X-D3(BJ) relaxations of a neutral species, with its vibrations, and its single points in four functionals and with spin–orbit coupling, and its ions at that structure, its Hartree–Fock orbitals and its dipole in small fields, in PySCF, 2 runs (1 to 4 atoms): 6 to 63 s each on 4 vCPUs (AMD EPYC).", "ωB97X-D3(BJ) relaxations of a cation, with its vibrations, and its single points in four functionals and with spin–orbit coupling, in PySCF, 2 runs (1 to 4 atoms): 4 to 135 s each on 4 vCPUs (AMD EPYC).", "ωB97X-D3(BJ) relaxations of an anion, with its vibrations, and its single points in four functionals and with spin–orbit coupling, in PySCF, 2 runs (1 to 4 atoms): 4 to 226 s each on 4 vCPUs (AMD EPYC).", "search over shapes, conformers and spins, with the learned potential OrbMol-v2 (14 atoms): 22 s on 4 vCPUs (Intel Xeon)."]}